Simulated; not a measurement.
{"formula": "FeGa3", "space_group": "P4_2/mnm", "property": "relaxed structure and ground state", "method": {"name": "optB86b-vdW", "program": "VASP 6.6.1", "in_general": "The crystal is relaxed with density functional theory in VASP, a plane-wave PAW code, using optB86b-vdW, a nonlocal van der Waals functional, with spin. DFT starts from a learned potential's guess (PET-MAD or PET-OMat) where that lies near the starting structure, and from the starting structure too where the guess goes far. A few collinear magnetic orders are tried wherever a moment survives, and the relaxation keeps the starting symmetry unless such an order lowers it. All this is at 0 K, for perfectly ordered crystals, without zero-point energy, spin–orbit coupling or a Hubbard U. VASP gives the energies, forces and stresses, and our own optimiser moves the atoms and the cell, with the stress corrected for the finite cutoff."}, "structure": {"cell": {"a": 6.226, "c": 6.527}, "sites": [["Fe", "4f", 0.1564, 0.1564, 0], ["Ga", "4c", 0, 0.5, 0], ["Ga", "8j", 0.3446, 0.3446, 0.2625]], "relaxed_in": "optB86b-vdW", "starting_structure": "a measured one from the Crystallography Open Database", "before_relaxation": {"space_group": "P4_2/mnm", "cell": {"a": 6.263, "c": 6.555}, "sites": [["Fe", "4f", 0.1563, 0.1563, 0], ["Ga", "4c", 0, 0.5, 0], ["Ga", "8j", 0.3444, 0.3444, 0.262]]}}, "values": {"volume_Å3_per_atom": 15.81, "density_g_per_cm3": 6.96, "band_gap_eV": 0.43, "least_direct_gap_eV": 0.67, "magnetic_order": "none"}, "measured": ["Measured at an unlisted temperature: a = 6.263 Å and c = 6.555 Å (Häussermann et al., Journal of Solid State Chemistry 165, 94, 2002; COD 1534868). The relaxed volume is 1.6% smaller. In the measured cell, the relaxed fractional coordinates put every atom within 0.01 Å of its measured place."], "notes_on_the_results": {"notes": ["Relaxed FeGa₃: space group P4_2/mnm, 16 atoms in the primitive cell, 15.81 Å³ per atom, 6.96 g/cm³", "Neighbours: Fe has 8 Ga (2 at 2.35, 2 at 2.38 and 4 at 2.48 Å) and 1 Fe at 2.75 Å. Ga1 has 2 Fe at 2.35 Å (180° apart) and 8 Ga (4 at 2.82 and 4 at 2.91 Å). Ga2 has 3 Fe (1 at 2.38 and 2 at 2.48 Å) and 5 Ga (1 at 2.74, 2 at 2.82 and 2 at 2.91 Å).", "Elemental Fe couldn't be calculated in optB86b-vdW, so there is no formation energy.", "Magnetism: no moments survive from a start with parallel spins.", "Band gap (optB86b-vdW): 0.43 eV, indirect, from a point near k = (0.49, 0.39, 0.5) to a point near k = (0, 0, 0.4). The least direct gap is 0.67 eV, at a point near k = (0, 0, 0.38). Here k is in the reciprocal axes of the conventional cell."]}, "run_times": {"this_calculation": ["VASP, optB86b-vdW single point, 3 runs (16 atoms): from 70 s (5×5×5 k-mesh) to 83 s (3×3×3 k-mesh, spin-polarised, light settings) on 32 vCPUs, summing to 3.9 min.", "The learned potential PET-OMat, finite-difference Hessian to precondition DFT's relaxation (16 atoms): 9 s on 4 vCPUs (AMD EPYC).", "VASP, optB86b-vdW relaxation (16 atoms, 36 k-points, 4 steps): 3.6 min on 32 vCPUs (AMD EPYC).", "VASP, optB86b-vdW single point with band energies (16 atoms, 5×5×5 k-mesh, bands at 85 k-points): 3.7 min on 32 vCPUs (AMD EPYC).", "Together these used 6.0 vCPU-hours."]}}